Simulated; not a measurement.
{"material": "I4/mmm Pa(110) on P-6m2 WN(0001)", "family": "joints between two conductors", "design": {"substrate": "WN", "film": "Pa", "fit": 1}, "method": "One abrupt interface between two stoichiometric slabs in vacuum, at 0 K, with the film strained to the substrate. Indices are on the axes of each space group's standard setting. Each crystal was relaxed beforehand in r²SCAN+rVV10 in VASP. The learned potential PET-MAD ranked its faces and endings, and with D3 chose the arrangement, and but for magnetic metals and some other magnets set the film's thinning and inner displacements and each slab's far face, which DFT holds as they are. r²SCAN+rVV10 in our DFT code (PAW, 480 eV, dipole correction) relaxed up to 6 Å on each side of the interface, and the same atoms of each slab alone, for up to three pairs of endings. The values are those of the pair with the highest work of separation less the cost of its two cuts, which is the potential's less what the bare slabs gain in DFT.", "check_against_measurements": {"summary": "The works were compared with published values for 30 pairs. The 6 pairs of solid elements, whose values rest on estimated surface energies, were 0.27 J/m² off (root mean square), but the 24 of a metal on a carbide, nitride or boride, mostly measured as liquid drops and then raised by 28% (the median by which the solid metals' calculated surface energies exceed their liquids' measured surface tensions), were 1.3 J/m² too high on average, and their differences hardly beat predicting none (1.15 against 1.26 J/m²). The work functions of 41 faces, nearly all of elements, were 0.31 eV off, and 0.11 eV too low on average. Works between other compounds, and the distance, are unchecked. About a fifth of the library was added after this comparison: most of its magnets, ordered alloys and semimetals, every crystal of over 24 atoms, and those with Pr, Nd or a noble gas.", "properties": {"work of separation": {"bar": "missed, with an error in a change of 1.18 J/m², against a bar of 0.45 and 1.44 for predicting no change", "least_change_taken_as_resolved": "1.45 J/m²"}, "contact potential": {"bar": "missed, with an error in a change of 0.41 eV, against a bar of 0.30 and 0.82 for predicting no change", "least_change_taken_as_resolved": "0.45 eV"}}}, "warnings": ["Nothing tests how far the two crystals would react in time, or whether this interface could be grown. Other faces, endings or oxygen contents can give very different values."], "substrate": {"formula": "WN", "space_group": "P-6m2", "lattice_lengths_A": [2.845, 2.845, 2.888], "face": "(0001)", "cells_in_the_ending": 1, "outer_planes_before_relaxing": "N, W at 1.4 Å, N at 2.9 Å", "on_the_relaxed_bare_face": "each element's outermost atom lies at a depth of 0.0 Å for N and 1.1 Å for W", "bare_work_function_eV": 7.13}, "film": {"formula": "Pa", "space_group": "I4/mmm", "lattice_lengths_A": [3.911, 3.911, 3.18], "face": "(110)", "cells_in_the_ending": 1, "outer_planes_before_relaxing": "Pa, Pa at 2.8 Å", "note": "The lattice lengths are the unstrained crystal's, and the bare levels the strained film's.", "bare_work_function_eV": 3.59}, "fit": "3 cells of Pa(110) on 4 of WN(0001), with [1-1-3] along [11-20], in 28.0 Å² and 47 atoms; the film is strained by +3.3% and +2.9% in the plane and −2.9% along its normal", "values": {"work_of_separation_J_per_m2": 5.14, "shortest_distance_across_A": 2.29, "contact_potential_eV": -3.54}, "standard_errors": {}, "definitions": {"work_of_separation_J_per_m2": "The energy to part the interface into two relaxed slabs, with the film still strained.", "shortest_distance_across_A": "The shortest distance between an atom of the substrate and one of the film.", "contact_potential_eV": "The film's work function less the substrate's, on the bare faces that join."}, "search": ["the learned potential PET-MAD, with D3's dispersion, relaxed 32 placings of 2 pairs of endings, and has a work of separation of 5.71 J/m² for this one", "WN ends, before relaxing and in one cell of its face, in N, W at 1.4 Å, N at 2.9 Å"], "other_endings": ["in the same DFT with WN ending in W, N at 1.4 Å, W at 2.9 Å, which ranks 0.17 J/m² behind: contact potential −1.67 eV and work of separation 4.94 J/m², with a bare work function of 5.26 eV for WN and Pa–W nearest across (its joined cell's furthest atom, of Pa, moved 0.93 Å)"], "bonding": "shortest distance across 2.29 Å (Pa–N, the film's atom first); contacts within 1.17 times their covalent radii and 0.7 Å of both atoms' shortest: Pa–N 25.0 per nm² at 2.29–2.57 Å, Pa–W 3.6 per nm² at 3.24 Å", "structure": {"cell_A": [[5.69, 0.0, 0.0], [-2.845, 4.927, 0.0], [0.0, 0.0, 35.84]], "symbols": "W N W N W N W N W N W N W N W N W N W N W N W N W N W N W N W N Pa Pa Pa Pa Pa Pa Pa Pa Pa Pa Pa Pa Pa Pa Pa", "substrate_atoms": 32, "positions_from_the_learned_potential_A": [[0.01, 0.01, 6.64], [0.01, 1.65, 8.07], [0.01, 0.0, 9.44], [0.0, 1.64, 10.89], [-0.0, 0.0, 12.32], [0.0, 1.64, 13.73], [0.0, 0.01, 15.19], [-0.01, 1.63, 16.44], [-1.42, 2.47, 6.64], [-1.41, 4.11, 8.07], [-1.41, 2.47, 9.44], [-1.42, 4.11, 10.89], [4.27, 2.46, 12.32], [-1.42, 4.11, 13.75], [-1.41, 2.45, 15.19], [-1.4, 4.11, 16.47], [2.85, 0.01, 6.64], [2.85, 1.65, 8.07], [2.85, 0.0, 9.44], [2.85, 1.64, 10.89], [2.85, 0.0, 12.32], [2.84, 1.64, 13.75], [0.0, 4.92, 15.17], [2.85, 1.62, 16.46], [1.43, 2.47, 6.64], [1.43, 4.11, 8.07], [1.43, 2.47, 9.44], [1.43, 4.11, 10.89], [1.42, 2.47, 12.32], [1.42, 4.1, 13.75], [1.41, 2.45, 15.19], [1.4, 4.11, 16.46], [0.26, 1.79, 29.2], [4.55, 0.94, 26.59], [0.3, 1.76, 23.96], [4.1, 0.71, 21.24], [-0.02, 4.91, 18.33], [3.11, 3.44, 29.2], [1.71, 2.59, 26.59], [3.15, 3.41, 23.96], [1.3, 2.36, 21.22], [0.2, 1.75, 18.7], [3.11, 0.15, 29.2], [-1.14, 4.23, 26.59], [3.15, 0.12, 23.96], [-1.57, 4.0, 21.37], [2.84, 3.28, 18.15]], "relaxed_positions_A": [[0.01, 0.01, 6.64], [0.01, 1.65, 8.07], [0.01, 0.0, 9.44], [0.0, 1.64, 10.89], [0.02, 0.0, 12.32], [0.0, 1.64, 13.77], [0.01, -0.0, 15.2], [0.01, 1.64, 16.43], [-1.42, 2.47, 6.64], [-1.41, 4.11, 8.07], [-1.41, 2.47, 9.44], [-1.42, 4.11, 10.89], [4.28, 2.46, 12.32], [-1.41, 4.11, 13.78], [-1.41, 2.46, 15.2], [-1.4, 4.11, 16.5], [2.85, 0.01, 6.64], [2.85, 1.65, 8.07], [2.85, 0.0, 9.44], [2.85, 1.64, 10.89], [2.86, -0.01, 12.32], [2.85, 1.64, 13.77], [0.01, 4.92, 15.2], [2.85, 1.64, 16.47], [1.43, 2.47, 6.64], [1.43, 4.11, 8.07], [1.43, 2.47, 9.44], [1.43, 4.11, 10.89], [1.43, 2.45, 12.32], [1.43, 4.11, 13.76], [1.43, 2.45, 15.19], [1.43, 4.1, 16.47], [0.1, 1.45, 29.15], [4.38, 0.6, 26.54], [0.14, 1.42, 23.91], [4.22, 0.77, 21.23], [0.07, 4.95, 18.44], [2.94, 3.09, 29.15], [1.54, 2.24, 26.54], [2.98, 3.06, 23.91], [1.37, 2.42, 21.17], [0.01, 1.63, 18.72], [2.94, -0.2, 29.15], [-1.31, 3.88, 26.54], [2.98, -0.22, 23.91], [-1.47, 4.06, 21.13], [2.83, 3.27, 18.24]], "largest_force_eV_per_A": 0.07}, "run_times": ["structure search with the learned potential PET-MAD and D3 (47 atoms): 178 s on 16 vCPUs (AMD EPYC).", "r²SCAN+rVV10 relaxation of a slab in our DFT code, 5 runs (15 to 47 atoms): 169 to 1,459 s each on 16 vCPUs (AMD EPYC, Intel Xeon).", "r²SCAN+rVV10 single point of a slab in our DFT code, 3 runs (15 to 47 atoms): 65 to 674 s each on 16 vCPUs (AMD EPYC, Intel Xeon).", "r²SCAN+rVV10 relaxation of a slab in our DFT code, 2 runs (32 atoms): 40 to 62 s each on 16 vCPUs (Intel Xeon).", "r²SCAN+rVV10 single point of a slab in our DFT code, 2 runs (32 atoms): 24 to 27 s each on 16 vCPUs (AMD EPYC)."]}